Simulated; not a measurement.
{"formula": "Fe2OF3", "space_group": "Amm2", "property": "effective masses", "method": {"name": "r²SCAN+U without spin–orbit coupling or phonons, as the bare bands' conductivity masses, averaged over each edge's carriers at 300 K", "program": "The DFT code and BoltzTraP2 26.3.1"}, "notes": ["A carrier's mass is the harmonic mean over directions.", "The distance to the next band is the least at one k-point, among the states within 0.1 eV of the edge.", "A density-of-states mass is that of one band with both spins which would hold as many carriers.", "The moments are held in their order, which a real crystal may have lost at 300 K. Another order, even of nearly the same energy, can halve or double a heavy mass.", "Values are capped at 50 mₑ. A heavier mass is only rough, and the interpolation's noise can make it far too light.", "These masses can depend strongly on the U, and with the same U two codes differed by a quarter in one of our tests. Real carriers in such a crystal may hop as small polarons, which are left out.", "Coordinates of k are in the reciprocal axes of the conventional cell.", "The remaining notes are on the crystal's structure and ground state.", "In our tests on five chlorides and bromides, the gap in r²SCAN with a U was up to 1.5 eV too narrow. We have tested no fluoride, whose gap may be several eV too narrow.", "r²SCAN+U can choose the wrong magnetic order, or give one to a crystal that really has none."], "caution": "Some of these results are doubtful; see the notes after them.", "values": {"electron_mass_mₑ": 24, "electron_masses_by_direction_mₑ": {"along a": 17, "along b": 30, "along c": 32}, "electron_density_of_states_mass_mₑ": 11, "effective_density_of_conduction_states_at_300_K_per_cm3": 9.5e+20, "conduction_bottom_at": "zone-boundary point k = (0.5, 1, 0)", "distance_to_the_next_conduction_band_of_its_spin_eV": 0.04, "distance_to_the_conduction_bottom_of_the_other_spin_eV": 2.32, "hole_mass_mₑ": 7.7, "hole_masses_by_direction_mₑ": {"along a": 2.6, "along b": "over 50", "along c": "over 50"}, "hole_density_of_states_mass_mₑ": 15, "effective_density_of_valence_states_at_300_K_per_cm3": 1.4e+21, "valence_top_at": "zone-boundary point k = (0.5, 1, 0)", "distance_to_the_next_valence_band_of_its_spin_eV": 2.43, "distance_to_the_valence_top_of_the_other_spin_eV": 1.43}, "structure": {"cell": {"a": 3.099, "b": 6.84, "c": 6.568}, "sites": [["Fe", "2a", 0, 0, 0], ["Fe", "2b", 0.5, 0, 0.4594], ["O", "2a", 0, 0, 0.2927], ["F", "2a", 0, 0, 0.6869], ["F", "4e", 0.5, 0.2115, 0.9887]], "relaxed_in": "r²SCAN+U (U = 2.5 eV on Fe)", "starting_structure": "a calculated one from the Alexandria database"}, "ground_state": {"method": "r²SCAN+U", "program": "dft", "energy_above_hull_meV_per_atom": 29, "magnetic_order": "ferrimagnetic"}, "notes_on_the_results": {"notes": ["Holes, whose edge lies at the zone-boundary point k = (0.5, 1, 0): 2.57 mₑ along a, 1700 along b and 3300 along c, with a harmonic mean of 7.69. Their density-of-states mass, that of one band with both spins which would hold as many carriers as all their valleys do, is 14.8 mₑ. At the edge's own wavevector, the next band of its spin lies 2.48 eV lower. Among the states within 0.1 eV of the edge, that vertical distance falls to about 2.43 eV. The other spin's edge lies about 1.43 eV lower.", "The remaining notes are on the crystal's structure and ground state.", "In rougher runs, whose k-points may differ, another magnetic order has nearly the lowest one's energy, and a gap in r²SCAN+U that is about 0.5 eV wider."], "on_the_method": {"known_error": "We have no test on magnets or on bands as narrow as its electrons' and holes', whose masses depend strongly on the functional and the U, and whose real carriers often hop as small polarons."}}, "run_times": {"this_property": ["r²SCAN+U single point with band energies, 2 runs (6 atoms, 512 k-points, spin-polarised): 17 s (bands at 1 k-point) and 27 s (bands at 142 k-points) on 4 vCPUs (AMD EPYC).", "r²SCAN+U single point with band energies, 3 runs (6 atoms, 512 k-points, spin-polarised): from 12 s to 16 s (both of those: bands at 320 k-points) on 16 vCPUs (AMD EPYC), summing to 41 s.", "BoltzTraP2, band interpolation and Boltzmann transport (6 atoms, 3 bands, 394 irreducible k-points): 7 s on 4 vCPUs (AMD EPYC).", "Together these used 14 vCPU-minutes."]}}